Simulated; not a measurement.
{"formula": "MgZnSe2", "space_group": "P-4m2", "property": "a dopant's or impurity's charge states, levels and formation energy", "of": {"defect": "Y on Zn's site"}, "series": ["Guests on Zn's site in MgZnSe2 (P-4m2)", "Y on Zn's site in different crystals"], "results": {"r²SCAN+rVV10": {"method": {"name": "r²SCAN+rVV10 supercell at one k-point, searched from several starting structures in PBEsol, corrected for its size, and set against HSE06's band edges, with the energies of the states that are stable or nearly so from a larger supercell of 96 atoms", "program": "VASP 6.6.1 for the supercells and the alignment of the band edges, and our DFT code for the host's permittivities, gap in HSE06 and competing phases, with our own scripts for the search, the relaxations and the size correction", "known_error": "As it's run here, 16 levels of single donors were 0.12 eV from measured ones on average, or 39% of their mean depth. It gave no value for 4 more, which may be the harder ones. The tests of the method as it's run here weren't blind: the calculation, and our rules for which values count, were refined after results on those cases had been seen, though nothing was fitted to them. With earlier builds and no larger supercell, a blind test missed our pass mark on 20 donors, whose depths were 0.15 eV from measured ones on average (75% of the mean depth). Formation energies were checked only for 8 interstitial 3d metals in Si, and were 0.43 eV (16%) from measured ones on average, and mostly too low.", "formation_energies": "They are VASP's, all shifted by under 0.01 eV, which is our DFT code's difference from it on single points at a charge of +1, each with its own elements. That is because VASP's PAW files here are lighter."}, "values": {"host_band_gap_in_HSE06_eV": 2.94, "stable_charges": [1, 0], "transition_levels": [{"charges": "+1/0", "rests_on": "a hydrogen-like model with r²SCAN's band mass", "above_valence_band_eV": 2.9, "below_conduction_band_eV": 0.04, "kind": "shallow donor"}], "formation_energy_with_fermi_level_at_valence_band_top_eV": {"+1": -0.69, "0": 2.22, "-1": 5.21}, "formation_energy_with_fermi_level_in_mid_gap_eV": 0.78, "growth_for_these_energies": {"favours_the_defect": "most", "chemical_potentials_from_elements_at_0_K_eV": {"Y": -3.0, "Zn": 0.0}, "in_equilibrium_with": ["the phases into which the crystal would decompose, in its place", "elemental Zn", "solid ZnSe from the Materials Project", "solid Y₂Se₃ from the Materials Project"]}}, "bader_charges": {"method": "Bader's partition of r²SCAN+rVV10's density in our DFT code, on VASP's structures and spins, in units of e. They are usually much smaller than formal charges.", "by_the_cell's_charge": {"+1": {"guest": 1.95, "atom_that_it_replaces": 0.85, "nearest_neighbours": [{"element": "Se", "count": 4, "mean_charge": -1.36, "in_the_perfect_crystal": -1.25}]}}}, "second_code": {"method": "Our DFT code repeated the stable states in r²SCAN+rVV10 as single points on VASP's structures and spins, with its own PAW files and its own energies of the elements. It then searched each for a lower electronic state, with the spin free and the atoms held. The structures, the band edges, any change in a larger supercell and any hydrogen-like estimate are taken from the first calculation, so those aren't checked.", "formation_energy_from_the_elements_in_mid_gap": {"VASP_eV": -2.22, "dft_eV": -2.22, "difference_as_percent": 0.0}, "search_by_charge": {"+1": "It found no state more than 0.05 eV lower."}}}, "HSE06": {"method": {"name": "HSE06 supercell at one k-point, with the atoms relaxed from where r²SCAN+rVV10 left them after a search in PBEsol, and corrected for its size, with r²SCAN+rVV10's changes of energy in a larger supercell of 96 atoms", "program": "Our DFT code, after the semilocal runs in VASP 6.6.1, with our own scripts for the search, the relaxations and the size correction", "known_error": "As it's run here, 19 levels of single donors were 0.10 eV from measured ones on average, or 32% of their mean depth. It gave no value for 1 more, which may be the harder ones. The tests of the method as it's run here weren't blind: the calculation, and our rules for which values count, were refined after results on those cases had been seen, though nothing was fitted to them. With an earlier build of VASP, no larger supercell and the atoms held, a blind test missed our pass mark on 20 donors, whose depths were 0.13 eV from measured ones on average (59% of the mean depth)."}, "values": {"host_band_gap_eV": 2.94, "stable_charges": [1, 0], "transition_levels": [{"charges": "+1/0", "rests_on": "a hydrogen-like model with r²SCAN's band mass", "above_valence_band_eV": 2.9, "below_conduction_band_eV": 0.04, "kind": "shallow donor"}]}}, "DD-RSH-CAM": {"method": {"name": "DD-RSH-CAM supercell at one k-point, with the atoms relaxed from where r²SCAN+rVV10 left them after a search in PBEsol, and corrected for its size, with r²SCAN+rVV10's changes of energy in a larger supercell of 96 atoms", "program": "Our DFT code, after the semilocal runs in VASP 6.6.1, with our own scripts for the search, the relaxations and the size correction", "known_error": "As it's run here, 20 levels of single donors were 0.15 eV from measured ones on average, or 50% of their mean depth, and mostly too deep. The tests of the method as it's run here weren't blind: the calculation, and our rules for which values count, were refined after results on those cases had been seen, though nothing was fitted to them. With an earlier build of VASP, no larger supercell and the atoms held, a blind test missed our pass mark on 17 donors, whose depths were 0.19 eV from measured ones on average (79% of the mean depth)."}, "values": {"host_band_gap_eV": 3.75, "stable_charges": [1, -1], "further_charges_may_be_stable": true, "transition_levels": [{"charges": "+1/-1", "above_valence_band_eV": 3.58, "below_conduction_band_eV": 0.17}]}}}, "agreement": "The functionals r²SCAN+rVV10, HSE06 and DD-RSH-CAM agree that this defect can turn positive (a donor level), but not on whether it can also turn negative (an acceptor level): in r²SCAN+rVV10 and HSE06 it is stable at a charge of +1 and 0; in DD-RSH-CAM at +1 and −1. A level counts here however deep it is, and needn't dope the crystal. Further charges may be stable in DD-RSH-CAM. The one level that can be compared is (+1/0): r²SCAN+rVV10 and HSE06 make it shallow by the same hydrogen-like model, and differ by under 1% of the gap. These results aren't independent: the hybrids start from r²SCAN+rVV10's structures and spins, or from each other's, and try no other charge, and r²SCAN+rVV10 takes HSE06's band edges.", "formation_energy_from_the_elements_in_mid_gap": {"about": "The guest comes from its element at 0 K, and any atom that it replaces returns to its own, so no compound limits their chemical potentials. The Fermi level is in the middle of HSE06's gap, and each method has its own lowest charge there. The elements have r²SCAN's structures and magnetic orders in each method, but for weak moments and moves worth under 0.05 eV, and any change that r²SCAN found in a larger supercell is added in each. Unless it's noted otherwise, the r²SCAN and rev-vdW-DF2 values are VASP's, shifted by our DFT code's difference from it on single points in r²SCAN. The HSE06 value comes from the same code and supercells as its levels, with no dispersion forces. The rev-vdW-DF2 value comes from single points in VASP on r²SCAN's structures and spins, at each charge within 0.5 eV of the lowest in r²SCAN. HSE06's and rev-vdW-DF2's formation energies haven't been checked against measurements. HSE06's value rests on elemental Y, and a hybrid is poorly suited to a metal with partly filled d bands.", "r²SCAN+rVV10": {"program": "VASP, shifted towards our DFT code", "charge": 1, "energy_eV": -2.22}, "HSE06": {"program": "our DFT code", "charge": 1, "energy_eV": -2.02, "by_charge_with_fermi_level_at_valence_band_top_eV": {"+1": -3.5}}, "rev-vdW-DF2": {"program": "VASP, shifted towards our DFT code", "charge": 1, "energy_eV": -1.85}, "agreement": {"on_the_sign": "they agree", "spread_eV": 0.37, "spread_as_percent_of_the_mean_size": 18}}, "explaining_quantities": {"about": "These are for the first supercell, and the charges that came out stable, except those whose energy is only an estimate. Each functional relaxes from the last one's structure, and stops once it's predicted to gain under 8 meV more (16 in r²SCAN, after its first step), so distances may be a few hundredths of an Å off its own minimum, or still the last one's. One k-point can split bonds that should be equal, by as much as 6% for a soft centre in a narrow gap, and so a splitting of that size doesn't show a real distortion. A guest's move off its site may be false too. Orbitals are Kohn–Sham ones at the supercell's one k-point, which misses the band edges, and count from that functional's own valence-band top with no correction for the cell's charge, so they aren't transition levels. The nearest atoms needn't all be bonded.", "host_band_edges_on_r²SCAN+rVV10's_structure_with_the_mean_potentials_aligned": {"r²SCAN+rVV10": {"valence_band_top_eV": 0.0, "conduction_band_bottom_eV": 2.42}, "HSE06": {"valence_band_top_eV": -0.35, "conduction_band_bottom_eV": 2.6}}, "host_static_permittivity_in_r²SCAN_principal_values": [7.8, 8.1, 8.1], "r²SCAN+rVV10": {"moments_and_shares": "within VASP's atomic spheres", "nearest_atoms_of_the_replaced_atom_Å": {"Se": [2.47, 2.47, 2.47, 2.47]}, "by_charge": {"+1": {"no_atom_moved_in_this_functional": true, "nearest_atoms_Å": {"Se": [2.7, 2.7, 2.71, 2.71]}, "guest_off_its_site_Å": 0.01, "largest_move_of_a_host_atom_Å": 0.25, "the_cell's_moment_μB": 0, "highest_filled_orbital": {"eV": -0.29, "percent_on_the_guest": 0}, "lowest_empty_orbital": {"eV": 3.1, "percent_on_the_guest": 55}}}}, "HSE06": {"moments_and_shares": "Hirshfeld's and Voronoi's, in our DFT code", "nearest_atoms_of_the_replaced_atom_Å": {"Se": [2.47, 2.47, 2.47, 2.47]}, "by_charge": {"+1": {"nearest_atoms_Å": {"Se": [2.68, 2.69, 2.69, 2.69]}, "guest_off_its_site_Å": 0.01, "largest_move_of_a_host_atom_Å": 0.23, "the_cell's_moment_μB": 0, "highest_filled_orbital": {"eV": -0.31, "percent_on_the_guest": 0}, "lowest_empty_orbital": {"eV": 3.73, "percent_on_the_guest": 34}}}}, "DD-RSH-CAM": {"moments_and_shares": "Hirshfeld's and Voronoi's, in our DFT code", "nearest_atoms_of_the_replaced_atom_Å": {"Se": [2.48, 2.48, 2.48, 2.48]}, "by_charge": {"+1": {"nearest_atoms_Å": {"Se": [2.69, 2.69, 2.7, 2.7]}, "guest_off_its_site_Å": 0.01, "largest_move_of_a_host_atom_Å": 0.23, "the_cell's_moment_μB": 0, "highest_filled_orbital": {"eV": -0.33, "percent_on_the_guest": 0}, "lowest_empty_orbital": {"eV": 4.49, "percent_on_the_guest": 37}}, "-1": {"nearest_atoms_Å": {"Se": [2.71, 2.72, 2.72, 2.83], "Zn": [2.93]}, "guest_off_its_site_Å": 0.28, "largest_move_of_a_host_atom_Å": 1.33, "the_cell's_moment_μB": 0, "highest_filled_orbital": {"eV": 2.14, "percent_on_the_guest": 13}, "lowest_empty_orbital": {"eV": 4.74, "percent_on_the_guest": 14}}}}}, "structure": {"host": {"relaxed_in": "r²SCAN+rVV10", "relaxed_by": "our DFT code", "cell": {"a": 4.081, "c": 5.816}, "sites": [["Mg", "1a", 0, 0, 0], ["Zn", "1c", 0.5, 0.5, 0.5], ["Se", "2g", 0, 0.5, 0.2628]], "starting_structure": "an ordered model of a disordered alloy, made by putting other elements into a structure from the Materials Project or the Crystallography Open Database and relaxing it with the learned potential PET-OMat"}, "defect_in_r²SCAN+rVV10": {"supercell_vectors_Å": [[-4.081, -8.161, -5.816], [4.081, -8.161, 5.816], [-8.161, 4.081, 5.816]], "the_16_nearest_atoms_from_the_guest_by_charge_Å": {"+1": [["Se", -0.01, -2.23, 1.52], ["Se", -0.01, 2.24, 1.51], ["Se", -2.23, 0.01, -1.53], ["Se", 2.24, 0.01, -1.52], ["Zn", 0.01, -4.17, -0.05], ["Zn", -0.01, 4.18, -0.05], ["Mg", 2.1, -2.07, 2.97], ["Zn", 4.19, 0.02, 0.05], ["Mg", 2.07, -2.09, -2.98], ["Mg", -2.11, -2.06, 2.98], ["Zn", -4.19, 0.0, -0.01], ["Mg", 2.09, 2.09, 2.97], ["Mg", -2.08, -2.08, -3.0], ["Mg", -2.1, 2.09, 2.98], ["Mg", 2.08, 2.11, -2.99], ["Mg", -2.07, 2.1, -3.01]]}}}, "notes": {"on all the methods": ["Charges from +1 to −3 were calculated, in a supercell of 48 atoms whose images lie 10.8 Å apart. There, at one mean-value k-point, away from Γ, VASP relaxed 53 defect structures with PBEsol, and then, with r²SCAN+rVV10, the best at each charge that the defect held. A relaxation stops, often at its first step in the second functional, once it is predicted to gain under 4 meV more in the first or 8 meV in the second (16 after its first step), and that gain is counted. One that runs out of steps may have up to 50 meV left. The size correction (after Kumagai and Oba) uses a static permittivity of 7.8 to 8.1 by axis. Of the structures in PBEsol, 28 began from random distortions, at charges of +1, 0 and −1. Where PBEsol left other forms near the best there, the lowest few were relaxed in r²SCAN+rVV10 too. Last, six in PBEsol began from the best structure of a nearby charge. That stage found no clearly lower state that is counted. Since the first supercell's size can decide between close structures, one more of them, at a charge of +1, was relaxed in r²SCAN+rVV10 in a larger one too. No clearly lower state came of that.", "Only the nearest neighbours are listed, so longer bonds may be left out.", "Every value leaves out spin–orbit coupling, which in r²SCAN+rVV10 narrows the host's gap by 0.12 eV (5%).", "The host was relaxed with its symmetry kept. On a coarser k-mesh that both codes took, VASP's gap with the supercell's PAW files differs from our DFT code's in HSE06 by −0.015 eV (−0.5%), and in DD-RSH-CAM by −0.023 eV (−0.6%).", "DD-RSH-CAM's share of exact exchange comes from the electronic permittivity in r²SCAN, and wasn't made self-consistent. Fitted to the screening in the random-phase approximation on r²SCAN's bands, its inverse range is 1.19 Å⁻¹.", "The search can still miss a lower structure. In 91 settled defects of a random sample, twelve further random starting structures at each charge that they held lowered the least energy at some Fermi level by over 0.1 eV in 11, in r²SCAN's first supercell. The median of those falls was 0.4 eV (17% of the gap), and the largest 1.9 eV. Counting unstable charges too, 27 of 424 states fell by over 0.1 eV. This record's values include no such further random structures.", "To scale any error here, 0.1 eV is 3.4% of this crystal's gap in HSE06. The tests and other runs of ours that the methods' notes cite mostly used earlier builds of the programs."], "on r²SCAN+rVV10": ["Aligned by the mean electrostatic potential, HSE06's valence-band top lies 0.35 eV below r²SCAN+rVV10's, and its conduction-band bottom 0.18 eV above r²SCAN+rVV10's, whose gap is 2.42 eV with the supercell's settings. Unless it is said below, a deep level stays put while those edges move, so its depth changes by that edge's shift.", "With r²SCAN+rVV10, VASP also relaxed the states that are stable or nearly so in a larger supercell, of 96 atoms whose images lie 14.2 Å apart, and corrected them likewise. That changed their energies by +0.02 eV at +1, −0.02 eV at 0 and +0.04 eV at −1. The results include those changes, while the structures are the first cell's. Any other charge takes the change of the nearest one that was repeated. Counting from the valence-band top, the first cell alone gave (+1/0) shallow, about 0.038 eV from the conduction-band bottom by a hydrogen-like model.", "The level (+1/0) is shallow: no deeper state of its electron was found by a search that began in PBEsol, and a hydrogen-like model with a calculated band mass of 0.18 free-electron masses binds it by roughly 0.038 eV. No negative state was found to be stable in the gap (though the crossing (+1/−1) lies only 0.01 eV inside the conduction band).", "At a charge of +1, it has 4 Se at 2.71 Å, where Zn had 4 Se at 2.46 Å.", "At a charge of −1 it or the atoms near it can rearrange, but the best such structure that was found misses being stable by 0.05 eV where it comes nearest: it has 4 Se at 2.72 to 2.83 Å and 1 Zn at 2.85 Å, where Zn had 4 Se at 2.46 Å, and lies 0.3 Å off the site, and one Zn atom has moved 1.5 Å towards the defect's site.", "These energies put the crystal 29 meV per atom above its competing phases of other formulas, which is within the functional's error, so it is taken as level with them, which narrows the chemical potentials' range or fixes them.", "With the Fermi level at the valence-band top, the formation energy is 9.53 eV at a charge of −2 and 12.45 eV at −3. By these runs those charges are never stable, and in a larger cell the defect may not keep them.", "With the Fermi level less than 0.69 eV above the valence-band top its energy is below zero, so it would form until it had pushed the Fermi level back.", "HSE06 often makes so wide a gap too narrow, by a few tenths of an eV or, in the widest, by over 2 eV, so levels may lie further from one edge or both than is given, and one just inside the true gap may be missed. The edges' error also passes into the formation energies of charged states, and of those with a shallow or localised carrier.", "The chemical potentials rest on energies at 0 K in r²SCAN+rVV10, by our DFT code, of the elements, the host and any competing phases, each relaxed within its symmetry and searched for lower magnetic states in small cells. Those phases were picked from lists of known and predicted crystals by earlier calculations and learned potentials' estimates, so one may have been missed. Unmeasured cells that seem to be only the host with a little of the guest weren't counted."], "on HSE06": ["Our DFT code then relaxed the perfect cell and six of the defect's structures in HSE06, on the same lattice but without dispersion forces. The perfect cell's atoms moved by up to 0.01 Å, which gained 0.00 eV, and the defect's structures were given the same moves beforehand. The valence-band top and the gap of 2.94 eV are HSE06's by our DFT code for the crystal's own cell, whose atoms were relaxed likewise, but on a k-mesh and with its symmetry kept. That hardly changed the gap.", "At each structure's end our DFT code searched for a lower electronic state, with the net spin free. The atoms were held in that search, so it can miss a state that is lower only once they have moved. For the states that count it found none more than 0.03 eV lower.", "With r²SCAN+rVV10, VASP also relaxed the states that are stable or nearly so in a larger supercell, of 96 atoms whose images lie 14.2 Å apart, and corrected them likewise. That changed their energies by +0.02 eV at +1, −0.02 eV at 0 and +0.04 eV at −1. HSE06 wasn't run in that cell, and its energies at those charges are given the same changes. Any other charge takes the change of the nearest one that was repeated.", "As the Fermi level rises through the gap, the defect's charge goes from +1 to 0. (+1/0) is shallow: no deeper state of its electron was found, and a hydrogen-like model with a calculated band mass of 0.18 free-electron masses binds it by roughly 0.038 eV. No negative state was found to be stable in the gap (though the crossing (+1/−1) lies only 0.10 eV inside the conduction band).", "Counting from the valence-band top, the study from r²SCAN+rVV10's energies, in the same gap, has (+1/0) shallow, about 0.038 eV from the conduction-band bottom by a hydrogen-like model.", "At a charge of +1, it has 4 Se at 2.69 Å, where Zn had 4 Se at 2.47 Å.", "At a charge of −1 it can rearrange, but the best such structure that was found misses being stable by 0.25 eV where it comes nearest: it has 4 Se at 2.70 to 2.83 Å and 1 Zn at 2.88 Å, where Zn had 4 Se at 2.47 Å, and lies 0.3 Å off the site, and one Zn atom has moved 1.4 Å towards the defect's site.", "The defect's own relaxation in HSE06 gained 0.00 eV at +1, 0.17 eV at 0, 0.01 eV at −1, 0.09 eV at −2 and 0.01 eV at −3.", "A shallow level's depth isn't the hybrid's own, since the model takes the mass and permittivity that the study in r²SCAN used. HSE06 often makes so wide a gap too narrow, by a few tenths of an eV or, in the widest, by over 2 eV, so levels may lie further from one edge or both than is given, and one just inside the true gap may be missed."], "on DD-RSH-CAM": ["Our DFT code then relaxed the perfect cell and six of the defect's structures in DD-RSH-CAM, on the same lattice but without dispersion forces. The perfect cell's atoms moved by up to 0.02 Å, which gained 0.04 eV, and the defect's structures were given the same moves beforehand. The valence-band top and the gap of 3.75 eV are DD-RSH-CAM's by our DFT code for the crystal's own cell, whose atoms were relaxed likewise, but on a k-mesh and with its symmetry kept. That widened the gap by 0.01 eV. DD-RSH-CAM's share of exact exchange falls from 100% at short range to 19% at long range, which is the inverse of the crystal's electronic permittivity, and is half way between at 0.4 Å.", "At each structure's end our DFT code searched for a lower electronic state, with the net spin free. The atoms were held in that search, so it can miss a state that is lower only once they have moved. For the states that count it found none more than 0.03 eV lower.", "With r²SCAN+rVV10, VASP also relaxed the states that are stable or nearly so in a larger supercell, of 96 atoms whose images lie 14.2 Å apart, and corrected them likewise. That changed their energies by +0.02 eV at +1, −0.02 eV at 0 and +0.04 eV at −1. DD-RSH-CAM wasn't run in that cell, and its energies at those charges are given the same changes. Any other charge takes the change of the nearest one that was repeated.", "As the Fermi level rises through the gap, the defect's charge goes from +1 to −1. (+1/−1) lies 3.58 eV above the valence-band top and 0.17 eV below the conduction-band bottom. It takes more than one electron at once, but there the charge 0 lies 0.03 eV higher, so near that a negative U isn't shown.", "Counting from the valence-band top, the study from r²SCAN+rVV10's energies, in HSE06's gap of 2.9 eV, has (+1/0) shallow, about 0.038 eV from the conduction-band bottom by a hydrogen-like model.", "At a charge of +1, it has 4 Se at 2.70 Å, where Zn had 4 Se at 2.47 Å. At a charge of −1, it has 4 Se at 2.71 to 2.83 Å and 1 Zn at 2.93 Å, where Zn had 4 Se at 2.47 Å, and lies 0.3 Å off the site, and one Zn atom has moved 1.3 Å towards the defect's site.", "The defect's own relaxation in DD-RSH-CAM gained 0.01 eV at +1, 0.21 eV at 0, 0.03 eV at −1, 0.13 eV at −2 and 0.05 eV at −3.", "The following capture's numbers are only for information, and aren't settled, since one of its two states isn't counted as stable. At a charge of −1 the defect can capture a hole from the valence-band top, which frees 3.55 eV. The atoms then move, by 11.4 amu^½ Å in mass-weighted distance, and give 0.96 eV to phonons, so the emission peaks at 2.60 eV. Of that relaxation, 0.11 eV is the correction for the cell's size, mostly for the ions' polarisation beyond it. The motion and its forces are only those within the cell. By the forces that set off that motion, the phonons' mean energy is 23 meV, and so the Huang–Rhys factor is 42. That makes the band 0.35 eV wide at half its height in the cold, and 0.54 eV at 300 K. The two states' parabolas cross 1.8 eV up, which is the classical barrier to capture without light. Any error in DD-RSH-CAM's gap passes into these energies. This capture is at the level (0/−1), 3.55 eV above the valence-band top and 0.20 eV below the conduction-band bottom. That isn't among the levels above, since the state at a charge of 0 misses being stable by 0.03 eV where it comes nearest. In that state, with one unpaired electron and 36% of the atoms' spin on one Y, it has 4 Se at 2.68 to 2.82 Å, where Zn had 4 Se at 2.47 Å, and lies 0.4 Å off the site.", "This Y has its usual valence at a charge of +1, so at −1 the last electrons may be trapped on the host's atoms beside it."]}, "run_times": ["HSE06 single point, with a search for lower states, in our DFT code (48 atoms): 129 s on 8 vCPUs (AMD EPYC).", "HSE06 relaxation, with a search for lower states, in our DFT code, 8 runs (48 atoms): 86 to 661 s each on 8 vCPUs (AMD EPYC, Intel Xeon).", "HSE06 band edges of the host in our DFT code (4 atoms): 5 s on 16 vCPUs (AMD EPYC).", "HSE06 relaxation of the host's own cell in our DFT code (4 atoms): 27 s on 8 vCPUs (Intel Xeon).", "HSE06 band edges of the host in our DFT code (4 atoms): 19 s on 8 vCPUs (Intel Xeon).", "DD-RSH-CAM single point, with a search for lower states, in our DFT code, 2 runs (48 atoms): 221 to 439 s each on 8 vCPUs (AMD EPYC, Intel Xeon).", "DD-RSH-CAM relaxation, with a search for lower states, in our DFT code, 9 runs (48 atoms): 173 to 1,507 s each on 8 vCPUs (AMD EPYC, Intel Xeon).", "DD-RSH-CAM band edges of the host in our DFT code (4 atoms): 6 s on 16 vCPUs (AMD EPYC).", "DD-RSH-CAM relaxation of the host's own cell in our DFT code (4 atoms): 16 s on 8 vCPUs (Intel Xeon).", "DD-RSH-CAM band edges of the host in our DFT code (4 atoms): 14 s on 8 vCPUs (Intel Xeon).", "HSE06 single point of a reference in our DFT code, 2 runs (2 atoms): 15 to 20 s each on 8 vCPUs (AMD EPYC).", "r²SCAN+rVV10 single point, with a search for lower states, in our DFT code, 2 runs (48 atoms): 41 to 85 s each on 8 vCPUs (AMD EPYC, Intel Xeon).", "r²SCAN+rVV10 single point of a reference in our DFT code, 2 runs (2 atoms): 4 to 9 s each on 8 vCPUs (AMD EPYC)."]}